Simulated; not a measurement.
{"formula": "YSc2Cu", "space_group": "Cmcm", "property": "plasma frequency and Fermi velocity", "method": {"name": "r²SCAN", "program": "The DFT code and BoltzTraP2 26.3.1", "known_error": "In our tests on 28 metals, its plasma frequencies missed the measured ones by 13% in the median and were mostly too high, most of all in the magnets Fe and FeSn, at 1.7 and 2.6 times the measured."}, "notes": ["BoltzTraP2 interpolated the bands from 450 irreducible k-points. The sums over the Fermi surface are at 300 K, without spin–orbit coupling. The plasma frequency is Drude's, unscreened. All electrons are taken to have one mean free path λ, which isn't calculated. Correlations that make electrons heavier are left out.", "These are the figures of the magnetic order that is given, and can change much with that order."], "caution": "The crystal's structure or ground state is in some doubt; see the notes after the results.", "structure": {"cell": {"a": 4.683, "b": 11.025, "c": 7.18}, "sites": [["Y", "4c", 0, 0.0526, 0.25], ["Sc", "8f", 0, 0.345, 0.038], ["Cu", "4c", 0, 0.7942, 0.25]], "relaxed_in": "r²SCAN", "starting_structure": "a calculated one from the Alexandria database"}, "values": {"plasma_frequency_eV": 1.22, "rms_fermi_velocity_1e5_m_per_s": 1.39, "resistivity_times_mean_free_path_1e-16_ohm_m2": 50.4, "lowest_plasma_frequency_eV": 1.12, "highest_plasma_frequency_eV": 1.33, "resistivity_times_mean_free_path_along_best_axis_1e-16_ohm_m2": 44.0, "resistivity_times_mean_free_path_along_worst_axis_1e-16_ohm_m2": 57.1}, "ground_state": {"method": "r²SCAN", "program": "dft", "energy_above_hull_meV_per_atom": 39, "magnetic_order": "antiferromagnetic"}, "notes_on_the_results": {"notes": ["The plasma frequency is 1.33 eV along b, 1.20 along c and 1.12 along a, with a root mean square of 1.22. On their own k-mesh, these sums have 0.69 states per eV and atom at the Fermi level.", "The resistivity times λ is 44.0 × 10⁻¹⁶ Ω m² along b, 51.9 along c and 57.1 along a, with a harmonic mean of 50.4.", "The remaining notes are on the crystal's structure and ground state.", "Only some starts reach its moments, and DFT often gives such a metal moments that the real one lacks, so this one's may not be real."]}, "run_times": {"this_property": ["r²SCAN single point with band energies, 5 runs (16 atoms, 288 k-points, spin-polarised): from 66 s (bands at 63 k-points) to 2.1 min (bands at 320 k-points) on 16 vCPUs (AMD EPYC), summing to 8.3 min.", "BoltzTraP2, band interpolation and Boltzmann transport, 3 runs (16 atoms): from 5 s (22 bands, 63 irreducible k-points) to 6 s (24 bands, 450 irreducible k-points) on 4 vCPUs (AMD EPYC), summing to 17 s.", "Together these used 2.2 vCPU-hours."]}}